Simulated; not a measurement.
{"material": "RuAl(110) on Hf-ended SrHfO₃(101) (orthorhombic perovskite structure)", "family": "metal films on oxides and halides", "design": {"metal": "RuAl(110)", "substrate": "SrHfO3(101):Hf"}, "interface": "RuAl(110) on Hf-ended SrHfO₃(101) (orthorhombic perovskite structure)", "metal_structure": "caesium chloride", "model": "A clean film on a clean face, at 0 K. It is strained to a common cell with at least six of its atoms to a layer, and never to a smaller one or a multiple of that, even where the two lattices match, so it usually meets the face at many different sites. The work of adhesion is the work to part them, or twice the metal's surface energy if that is less. The contact angle follows from it by the Young–Dupré equation.", "method": "r²SCAN+rVV10 with PAW at 450 eV, in the DFT code. The learned potential PET-MAD searched for the face's reconstruction and the film's placing, and DFT relaxed the lowest that it found, with the ceramic's lower half held and the film's outer layers rigid. There is no dipole correction. Each material's crystal and surface energy, and an insulator's band edges, were calculated once beforehand, and aren't among this design's timed runs.", "check_against_measurements": {"summary": "The work of adhesion was compared with published wetting, mostly read at second hand (Harding 1970, Ogino 1973, Li 1992, Gladkikh 2015, and others). Nearly all is of liquid drops, whose works were divided by 0.78, the median ratio of the liquids' measured tensions to the calculated surface energies. On 46 pairs, changes were 0.73 J/m² off, against 0.84 for predicting none, but changes of substrate alone were no better than predicting none, and Fe, Co and Ni on silica came out about 1 J/m² too low. So the least change is supported only for a change of metal. A single contact angle, fitted to all pairs, does better, at 0.60. Pairs that reacted in the laboratory were left out, though some are allowed here, such as Ti on MgO. The angle was not scored, and the height and the barrier are unchecked. Three pairs that were found later, on Y₂O₃ and BaTiO₃, were missed by 0.4 to 0.6 J/m², and leave those figures nearly as they are. Only 16 of the listed crystals were compared, so the rest are unchecked, as are films of Sb, Bi and compounds.", "properties": {"work of adhesion": {"bar": "missed, with an error in a change of 0.73 J/m² where at most 0.45 was allowed, and 73% of signs right where 80% were needed", "least_change_taken_as_resolved": "0.8 J/m²"}}, "failed": {"a work of adhesion's change between two substrates": "an error in a change of 0.68 J/m², against a bar of 0.45 and 0.60 for predicting no change"}}, "known_limit": "The work to part is the strained film's, while the metal's surface energy is the unstrained one. The contact angle, the cap on the work of adhesion and any interface energy therefore mix the two, and may be biased where the strain changes the film's area by over 5%, as it does in this cell. The size of that bias wasn't calculated.", "warnings": ["This face's ending names its highest atoms, or an ionic crystal's highest cation, which needn't make up its whole outer plane.", "To fit the cell, the film is strained by over 7% in one direction, far more than a thick film would hold. The work to part is that strained film's, while the metal's surface energy, which sets the contact angle and caps the work of adhesion, is the unstrained one.", "The film is perfectly ordered, and none of its elements is let gather at a face. Its contact angle is only formal."], "work_of_adhesion_J_per_m2": 1.68, "work_to_part_J_per_m2": 1.68, "work_to_part_before_sides_relax_J_per_m2": 2.6, "work_to_part_by_PET_MAD_J_per_m2": 1.26, "given_back_as_sides_relax_J_per_m2": {"film": 0.34, "ceramic": 0.59}, "contact_angle_degrees": 112, "metal_surface_energy_J_per_m2": 2.7, "ceramic_surface_energy_mean_of_both_faces_J_per_m2": 1.5, "first_layer_above_highest_ceramic_atom_angstrom": 2.05, "first_layer_to_nearest_ceramic_atom": {"Al–O": {"least_angstrom": 1.85, "mean_angstrom": 2.69, "film_atoms": 10, "film_atoms_near_the_least": 4, "near_means_within_angstrom": 0.35}, "Al–Hf": {"least_angstrom": 3.07, "mean_angstrom": 3.33, "film_atoms": 10, "film_atoms_near_the_least": 8, "near_means_within_angstrom": 0.35}, "Al–Sr": {"least_angstrom": 4.04, "mean_angstrom": 4.56, "film_atoms": 10, "film_atoms_near_the_least": 2, "near_means_within_angstrom": 0.35}, "Ru–O": {"least_angstrom": 2.11, "mean_angstrom": 2.66, "film_atoms": 10, "film_atoms_near_the_least": 6, "near_means_within_angstrom": 0.35}, "Ru–Hf": {"least_angstrom": 2.69, "mean_angstrom": 2.81, "film_atoms": 10, "film_atoms_near_the_least": 8, "near_means_within_angstrom": 0.35}, "Ru–Sr": {"least_angstrom": 4.64, "mean_angstrom": 4.97, "film_atoms": 10, "film_atoms_near_the_least": 6, "near_means_within_angstrom": 0.35}}, "in_the_top_angstrom_of_a_cell_of_the_bare_face": "8 O and 4 Hf", "area_angstrom2": 132.8, "film_principal_strains": [0.0936, -0.0314], "angle_as_laid_between_film_shortest_in_plane_bond_and_face_shortest_repeat_degrees": 38.6, "k_mesh": [3, 2, 1], "electron_barrier_with_HSE06_edges_eV": 2.67, "ceramic_HSE06_gap_on_its_mesh_eV": 5.88, "barrier_range_over_the_middle_atoms_eV": 0.32, "barrier_definition": "The bulk's HSE06 conduction edge, lined up on the electrostatic potential at the slab's middle atoms, less the slab's r²SCAN+rVV10 Fermi level. The range is the span of those atoms' line-ups. That span is between single sites of a thin, relaxed slab, and isn't the mean's error. In 173 test designs the innermost atoms alone moved the mean by at most about 0.25 eV.", "bulk_HSE06_and_r2SCAN_edges_seconds_on_16_CPUs": 79, "crystals": ["SrHfO₃ is indexed in Pnma, with a = 5.781 Å, b = 8.139 Å, c = 5.754 Å, as DFT relaxed it. It started from the Materials Project's entry mp-3378, which PET-MAD relaxed first.", "RuAl is indexed in Pm-3m, with a = 2.977 Å, as DFT relaxed it. It started from the Crystallography Open Database's entry 1527371, which PET-MAD relaxed first."], "structure_relaxed_by_PET_MAD": {"cell_angstrom": [[8.156, 0.0, 0.0], [0.0, 16.279, 0.0], [0.0, 0.0, 29.848]], "elements": ["O", "O", "O", "O", "O", "O", "O", "O", "Hf", "Hf", "Hf", "Hf", "Hf", "Hf", "Hf", "Hf", "O", "O", "O", "O", "O", "O", "O", "O", "Sr", "Sr", "Sr", "Sr", "O", "O", "O", "O", "O", "O", "O", "O", "Sr", "Sr", "Sr", "Sr", "O", "O", "O", "O", "O", "O", "O", "O", "Hf", "Hf", "Hf", "Hf", "Hf", "Hf", "Hf", "Hf", "O", "O", "O", "O", "O", "O", "O", "O", "Sr", "Sr", "Sr", "Sr", "O", "O", "O", "O", "O", "O", "O", "O", "Sr", "Sr", "Sr", "Sr", "O", "O", "O", "O", "O", "O", "O", "O", "Hf", "Hf", "Hf", "Hf", "Hf", "Hf", "Hf", "Hf", "O", "O", "O", "O", "O", "O", "O", "O", "Sr", "Sr", "Sr", "Sr", "O", "O", "O", "O", "O", "O", "O", "O", "Sr", "Sr", "Sr", "Sr", "Al", "Al", "Al", "Al", "Al", "Al", "Al", "Al", "Al", "Al", "Ru", "Ru", "Ru", "Ru", "Ru", "Ru", "Ru", "Ru", "Ru", "Ru", "Al", "Al", "Al", "Al", "Al", "Al", "Al", "Al", "Al", "Al", "Ru", "Ru", "Ru", "Ru", "Ru", "Ru", "Ru", "Ru", "Ru", "Ru", "Al", "Al", "Al", "Al", "Al", "Al", "Al", "Al", "Al", "Al", "Ru", "Ru", "Ru", "Ru", "Ru", "Ru", "Ru", "Ru", "Ru", "Ru", "Al", "Al", "Al", "Al", "Al", "Al", "Al", "Al", "Al", "Al", "Ru", "Ru", "Ru", "Ru", "Ru", "Ru", "Ru", "Ru", "Ru", "Ru"], "positions_angstrom": [[2.04, 6.106, 15.904], [2.286, 14.245, 15.348], [4.104, 4.122, 16.056], [4.114, 11.786, 16.122], [4.114, 0.423, 16.131], [4.105, 8.093, 16.053], [6.35, 2.055, 15.918], [6.349, 10.157, 15.917], [1.976, 8.101, 15.677], [2.021, 16.22, 15.721], [6.239, 8.13, 15.669], [6.184, -0.066, 15.689], [6.238, 4.082, 15.669], [6.184, 12.279, 15.689], [1.977, 4.11, 15.676], [2.022, 12.272, 15.724], [6.106, 6.106, 15.692], [5.934, 14.246, 15.18], [0.028, 8.035, 15.098], [0.029, 16.176, 15.246], [0.028, 4.175, 15.098], [0.028, 12.314, 15.248], [1.934, 2.069, 15.704], [1.929, 10.142, 15.718], [4.018, 2.049, 13.877], [4.019, 10.163, 13.882], [-0.025, 1.993, 13.768], [-0.026, 10.22, 13.769], [2.436, 4.261, 13.696], [2.421, 12.163, 13.698], [2.437, 7.956, 13.696], [2.427, 16.321, 13.696], [5.835, 0.338, 13.693], [5.769, 8.341, 13.697], [5.768, 3.871, 13.698], [5.837, 11.872, 13.693], [0.159, 6.105, 13.534], [0.102, 14.243, 13.616], [4.227, 6.108, 13.685], [4.09, 14.245, 13.508], [6.37, 6.105, 12.0], [6.352, 14.245, 11.988], [0.044, 3.792, 11.912], [0.043, 11.936, 11.894], [0.043, 0.271, 11.895], [0.045, 8.418, 11.912], [2.432, 2.058, 11.81], [2.436, 10.153, 11.807], [6.154, 8.131, 11.622], [6.148, 16.274, 11.632], [2.099, 8.145, 11.616], [2.09, 16.312, 11.637], [2.099, 4.066, 11.616], [2.09, 12.175, 11.637], [6.154, 4.079, 11.623], [6.148, 12.214, 11.633], [1.744, 6.106, 11.458], [1.799, 14.244, 11.578], [4.124, 7.84, 11.342], [4.12, 15.988, 11.359], [4.124, 4.367, 11.341], [4.12, 12.502, 11.361], [5.963, 2.042, 11.303], [5.963, 10.168, 11.303], [8.139, 2.034, 9.743], [8.139, 10.174, 9.743], [4.013, 2.034, 9.701], [4.013, 10.174, 9.701], [6.409, 4.384, 9.592], [6.409, 12.524, 9.592], [6.409, 7.823, 9.592], [6.409, 15.962, 9.592], [1.866, 0.301, 9.585], [1.866, 8.44, 9.585], [1.866, 3.768, 9.586], [1.866, 11.907, 9.586], [4.247, 6.104, 9.549], [4.247, 14.244, 9.549], [0.141, 6.104, 9.475], [0.141, 14.243, 9.475], [2.399, 6.104, 7.832], [2.399, 14.243, 7.832], [4.136, 3.692, 7.738], [4.136, 11.832, 7.738], [4.136, 0.376, 7.739], [4.136, 8.515, 7.739], [6.572, 2.034, 7.79], [6.572, 10.174, 7.79], [2.1, 8.16, 7.498], [2.1, 0.021, 7.498], [2.1, 4.048, 7.498], [2.1, 12.187, 7.498], [6.171, 8.126, 7.513], [6.171, 16.265, 7.513], [6.171, 4.082, 7.513], [6.171, 12.221, 7.513], [5.749, 6.104, 7.35], [5.749, 14.243, 7.35], [0.062, 7.766, 7.348], [0.062, 15.906, 7.348], [0.062, 4.441, 7.348], [0.062, 12.58, 7.348], [1.788, 2.034, 7.154], [1.788, 10.174, 7.154], [4.154, 2.034, 5.717], [4.154, 10.173, 5.717], [7.92, 2.034, 5.688], [7.92, 10.174, 5.688], [2.281, 4.416, 5.5], [2.281, 12.555, 5.5], [2.281, 7.792, 5.5], [2.281, 15.931, 5.5], [6.045, 0.331, 5.519], [6.045, 8.47, 5.519], [6.045, 3.737, 5.519], [6.045, 11.876, 5.519], [0.37, 6.104, 5.574], [0.37, 14.243, 5.574], [4.061, 6.103, 5.59], [4.061, 14.243, 5.59], [8.179, 4.404, 18.191], [12.279, 4.34, 17.905], [8.178, 7.822, 18.191], [12.277, 7.879, 17.903], [8.187, 11.198, 18.245], [12.26, 11.13, 17.893], [8.178, 14.25, 18.2], [12.267, 14.249, 18.262], [8.188, 17.301, 18.245], [12.259, 17.37, 17.897], [10.074, 2.607, 18.002], [6.298, 2.607, 18.02], [10.082, 6.116, 18.009], [6.284, 6.111, 17.938], [10.074, 9.616, 17.998], [6.295, 9.611, 18.017], [10.199, 12.733, 18.345], [6.166, 12.727, 18.328], [10.2, 15.764, 18.344], [6.166, 15.77, 18.327], [10.243, 4.444, 20.139], [6.118, 4.484, 20.134], [10.244, 7.778, 20.14], [6.118, 7.739, 20.134], [10.232, 10.95, 20.23], [6.134, 10.965, 20.237], [10.238, 14.251, 20.338], [6.128, 14.25, 20.326], [10.232, 17.55, 20.23], [6.136, 17.535, 20.238], [8.176, 2.847, 20.191], [12.272, 2.838, 19.994], [8.182, 6.113, 20.164], [12.248, 6.11, 19.916], [8.177, 9.378, 20.191], [12.27, 9.384, 19.993], [8.181, 12.637, 20.278], [12.261, 12.566, 20.186], [8.182, 15.864, 20.277], [12.262, 15.936, 20.185], [8.182, 4.482, 22.243], [12.26, 4.482, 22.243], [8.182, 7.738, 22.243], [12.26, 7.738, 22.243], [8.182, 10.994, 22.243], [12.26, 10.994, 22.243], [8.182, 14.25, 22.243], [12.26, 14.25, 22.243], [8.182, 17.505, 22.243], [12.26, 17.505, 22.243], [10.221, 2.854, 22.243], [6.143, 2.854, 22.243], [10.221, 6.11, 22.243], [6.143, 6.11, 22.243], [10.221, 9.366, 22.243], [6.143, 9.366, 22.243], [10.221, 12.622, 22.243], [6.143, 12.622, 22.243], [10.221, 15.877, 22.243], [6.143, 15.877, 22.243], [10.221, 4.482, 24.348], [6.143, 4.482, 24.348], [10.221, 7.738, 24.348], [6.143, 7.738, 24.348], [10.221, 10.994, 24.348], [6.143, 10.994, 24.348], [10.221, 14.25, 24.348], [6.143, 14.25, 24.348], [10.221, 17.505, 24.348], [6.143, 17.505, 24.348], [8.182, 2.854, 24.348], [12.26, 2.854, 24.348], [8.182, 6.11, 24.348], [12.26, 6.11, 24.348], [8.182, 9.366, 24.348], [12.26, 9.366, 24.348], [8.182, 12.622, 24.348], [12.26, 12.622, 24.348], [8.182, 15.877, 24.348], [12.26, 15.877, 24.348]]}, "structure_relaxed_by_DFT": {"cell_angstrom": [[8.156, 0.0, 0.0], [0.0, 16.279, 0.0], [0.0, 0.0, 29.848]], "elements": ["O", "O", "O", "O", "O", "O", "O", "O", "Hf", "Hf", "Hf", "Hf", "Hf", "Hf", "Hf", "Hf", "O", "O", "O", "O", "O", "O", "O", "O", "Sr", "Sr", "Sr", "Sr", "O", "O", "O", "O", "O", "O", "O", "O", "Sr", "Sr", "Sr", "Sr", "O", "O", "O", "O", "O", "O", "O", "O", "Hf", "Hf", "Hf", "Hf", "Hf", "Hf", "Hf", "Hf", "O", "O", "O", "O", "O", "O", "O", "O", "Sr", "Sr", "Sr", "Sr", "O", "O", "O", "O", "O", "O", "O", "O", "Sr", "Sr", "Sr", "Sr", "O", "O", "O", "O", "O", "O", "O", "O", "Hf", "Hf", "Hf", "Hf", "Hf", "Hf", "Hf", "Hf", "O", "O", "O", "O", "O", "O", "O", "O", "Sr", "Sr", "Sr", "Sr", "O", "O", "O", "O", "O", "O", "O", "O", "Sr", "Sr", "Sr", "Sr", "Al", "Al", "Al", "Al", "Al", "Al", "Al", "Al", "Al", "Al", "Ru", "Ru", "Ru", "Ru", "Ru", "Ru", "Ru", "Ru", "Ru", "Ru", "Al", "Al", "Al", "Al", "Al", "Al", "Al", "Al", "Al", "Al", "Ru", "Ru", "Ru", "Ru", "Ru", "Ru", "Ru", "Ru", "Ru", "Ru", "Al", "Al", "Al", "Al", "Al", "Al", "Al", "Al", "Al", "Al", "Ru", "Ru", "Ru", "Ru", "Ru", "Ru", "Ru", "Ru", "Ru", "Ru", "Al", "Al", "Al", "Al", "Al", "Al", "Al", "Al", "Al", "Al", "Ru", "Ru", "Ru", "Ru", "Ru", "Ru", "Ru", "Ru", "Ru", "Ru"], "positions_angstrom": [[2.104, 6.108, 15.914], [2.325, 14.246, 15.37], [4.102, 4.081, 16.002], [4.113, 11.696, 16.046], [4.113, 0.521, 16.043], [4.102, 8.134, 16.004], [6.383, 2.069, 15.861], [6.383, 10.144, 15.862], [1.975, 8.095, 15.635], [2.029, 16.231, 15.705], [6.235, 8.128, 15.626], [6.176, -0.057, 15.667], [6.235, 4.086, 15.626], [6.177, 12.27, 15.666], [1.975, 4.12, 15.635], [2.029, 12.259, 15.703], [6.052, 6.107, 15.696], [5.928, 14.245, 15.168], [0.027, 7.987, 15.077], [0.029, 16.175, 15.251], [0.026, 4.227, 15.077], [0.03, 12.316, 15.25], [1.892, 2.084, 15.665], [1.895, 10.131, 15.653], [4.016, 2.056, 13.878], [4.016, 10.156, 13.875], [-0.039, 1.998, 13.769], [-0.038, 10.214, 13.768], [2.433, 4.283, 13.673], [2.419, 12.18, 13.689], [2.434, 7.927, 13.673], [2.417, 16.314, 13.691], [5.839, 0.342, 13.685], [5.768, 8.34, 13.674], [5.769, 3.871, 13.674], [5.838, 11.869, 13.685], [0.179, 6.106, 13.479], [0.111, 14.246, 13.612], [4.236, 6.105, 13.639], [4.087, 14.245, 13.489], [6.382, 6.105, 11.977], [6.37, 14.244, 11.982], [0.05, 3.789, 11.9], [0.046, 11.934, 11.888], [0.046, 0.277, 11.889], [0.05, 8.421, 11.9], [2.445, 2.056, 11.805], [2.444, 10.154, 11.806], [6.159, 8.134, 11.607], [6.153, 16.273, 11.624], [2.104, 8.147, 11.599], [2.089, 16.315, 11.628], [2.104, 4.063, 11.599], [2.089, 12.174, 11.627], [6.158, 4.076, 11.607], [6.153, 12.216, 11.624], [1.758, 6.105, 11.436], [1.799, 14.244, 11.577], [4.128, 7.838, 11.341], [4.122, 15.977, 11.365], [4.128, 4.373, 11.342], [4.122, 12.511, 11.364], [5.96, 2.038, 11.307], [5.96, 10.171, 11.308], [8.139, 2.034, 9.743], [8.139, 10.174, 9.743], [4.013, 2.034, 9.701], [4.013, 10.174, 9.701], [6.409, 4.384, 9.592], [6.409, 12.524, 9.592], [6.409, 7.823, 9.592], [6.409, 15.962, 9.592], [1.866, 0.301, 9.585], [1.866, 8.44, 9.585], [1.866, 3.768, 9.586], [1.866, 11.907, 9.586], [4.247, 6.104, 9.549], [4.247, 14.244, 9.549], [0.141, 6.104, 9.475], [0.141, 14.243, 9.475], [2.399, 6.104, 7.832], [2.399, 14.243, 7.832], [4.136, 3.692, 7.738], [4.136, 11.832, 7.738], [4.136, 0.376, 7.739], [4.136, 8.515, 7.739], [6.572, 2.034, 7.79], [6.572, 10.174, 7.79], [2.1, 8.16, 7.498], [2.1, 0.021, 7.498], [2.1, 4.048, 7.498], [2.1, 12.187, 7.498], [6.171, 8.126, 7.513], [6.171, 16.265, 7.513], [6.171, 4.082, 7.513], [6.171, 12.221, 7.513], [5.749, 6.104, 7.35], [5.749, 14.243, 7.35], [0.062, 7.766, 7.348], [0.062, 15.906, 7.348], [0.062, 4.441, 7.348], [0.062, 12.58, 7.348], [1.788, 2.034, 7.154], [1.788, 10.174, 7.154], [4.154, 2.034, 5.717], [4.154, 10.173, 5.717], [7.92, 2.034, 5.688], [7.92, 10.174, 5.688], [2.281, 4.416, 5.5], [2.281, 12.555, 5.5], [2.281, 7.792, 5.5], [2.281, 15.931, 5.5], [6.045, 0.331, 5.519], [6.045, 8.47, 5.519], [6.045, 3.737, 5.519], [6.045, 11.876, 5.519], [0.37, 6.104, 5.574], [0.37, 14.243, 5.574], [4.061, 6.103, 5.59], [4.061, 14.243, 5.59], [8.179, 4.461, 18.206], [12.279, 4.263, 17.846], [8.18, 7.756, 18.207], [12.281, 7.954, 17.846], [8.186, 11.21, 18.222], [12.268, 11.099, 17.81], [8.187, 14.246, 18.188], [12.266, 14.249, 18.202], [8.186, 17.287, 18.222], [12.268, 17.396, 17.808], [10.047, 2.624, 17.97], [6.325, 2.633, 18.0], [10.171, 6.106, 18.022], [6.207, 6.108, 17.932], [10.047, 9.593, 17.972], [6.327, 9.583, 18.0], [10.205, 12.724, 18.359], [6.168, 12.736, 18.343], [10.203, 15.772, 18.36], [6.171, 15.759, 18.344], [10.244, 4.42, 20.12], [6.12, 4.469, 20.11], [10.243, 7.797, 20.12], [6.121, 7.748, 20.11], [10.227, 10.919, 20.2], [6.144, 10.939, 20.206], [10.25, 14.247, 20.326], [6.123, 14.247, 20.318], [10.227, 17.577, 20.2], [6.144, 17.557, 20.207], [8.177, 2.845, 20.161], [12.274, 2.819, 19.962], [8.187, 6.108, 20.138], [12.242, 6.109, 19.85], [8.177, 9.372, 20.162], [12.275, 9.398, 19.962], [8.186, 12.636, 20.258], [12.264, 12.545, 20.132], [8.186, 15.861, 20.258], [12.264, 15.952, 20.13], [8.184, 4.481, 22.193], [12.263, 4.481, 22.193], [8.184, 7.737, 22.193], [12.263, 7.737, 22.193], [8.184, 10.993, 22.193], [12.263, 10.993, 22.193], [8.184, 14.248, 22.193], [12.263, 14.248, 22.193], [8.184, 17.504, 22.193], [12.263, 17.504, 22.193], [10.224, 2.853, 22.193], [6.145, 2.853, 22.193], [10.224, 6.109, 22.193], [6.145, 6.109, 22.193], [10.224, 9.365, 22.193], [6.145, 9.365, 22.193], [10.224, 12.62, 22.193], [6.145, 12.62, 22.193], [10.224, 15.876, 22.193], [6.145, 15.876, 22.193], [10.224, 4.481, 24.298], [6.145, 4.481, 24.298], [10.224, 7.737, 24.298], [6.145, 7.737, 24.298], [10.224, 10.993, 24.298], [6.145, 10.993, 24.298], [10.224, 14.248, 24.298], [6.145, 14.248, 24.298], [10.224, 17.504, 24.298], [6.145, 17.504, 24.298], [8.184, 2.853, 24.298], [12.263, 2.853, 24.298], [8.184, 6.109, 24.298], [12.263, 6.109, 24.298], [8.184, 9.365, 24.298], [12.263, 9.365, 24.298], [8.184, 12.62, 24.298], [12.263, 12.62, 24.298], [8.184, 15.876, 24.298], [12.263, 15.876, 24.298]]}, "run_times": ["search of a film's placings with PET-MAD (200 atoms): 159 s on 16 vCPUs (AMD EPYC).", "r²SCAN+rVV10 relaxation of a slab, 5 runs (80 to 200 atoms): 67 to 1,223 s each on 16 vCPUs (AMD EPYC).", "r²SCAN+rVV10 levels of a slab (200 atoms): 176 s on 16 vCPUs (AMD EPYC)."]}